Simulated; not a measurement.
{"material": "amorphous SiO₂/largely crystalline HfO₂ with an oxide layer of 50% Ta and 50% V", "family": "dipole layers between amorphous silica and largely crystalline hafnia", "design": {"dopant": "Ta", "codopant": "V", "share": 50}, "added_cations_1e14_per_cm2": {"Ta": 3.63, "V": 3.63}, "method": "Learned potentials made this structure. NEP89 quenched the two films, and PET-MAD relaxed them, and then, with every mass set to 25 u, melted the middle of the stack at 5000 K, held it at 3200 K for 4.5 ps, cooled it to 1400 K in 9 ps and then to 100 K, and relaxed it. r²SCAN at 500 eV (PAW, Γ point, dipole correction) then relaxed it for up to 12 steps, towards 0.12 eV/Å. Atoms tagged 0 stayed where the potentials put them, and those tagged 2 moved as one body. The undoped stacks' and crystalline oxides' values were calculated beforehand in the DFT code, with the same PAW files. A threshold shift is the vacuum step of a blank, which is the same stack with a layer of HfO₂, less this stack's.", "check_against_measurements": "This method missed its check: for six elements, differences between mean shifts were 0.32 V off, where 0.25 was allowed and predicting no change gives 0.44. That supports a large change's direction, and not its size. The other quantities are unchecked. No measured shift was compared for V.", "limits": "There is no silicon channel, gate metal or fixed charge, and the layer was put at the interface by hand. The potentials have no explicit long-range electrostatics. PET-MAD's energies favour large dipoles more than r²SCAN's do, so it probably exaggerates differences between layers. The slab's free faces can set its gap. The melt's height is fixed by an assumed volume for each oxide, which the added thickness mostly repeats.", "note": "This is one small glass. Its step scatters from glass to glass by 0.6 to 1.2 V, depending on the layer, so only the mean of many is a prediction. A state's shares are as the DFT code divides it among the atoms, and another division would give other shares.", "zero_of_the_shifts": "The blank only adds HfO₂ to HfO₂, which should shift nothing, yet its vacuum step lies 0.26 ± 0.05 V from that of the stack with no layer, for an unknown cause. So the zero of these shifts is unsure by about that much, and those from the blank were mostly more negative than the measured ones.", "threshold_shift_of_all_cells_V": {"mean": -0.324, "standard_error": 0.056, "cells": 124, "mean_from_the_stack_with_no_layer": -0.07}, "r2SCAN": {"vacuum_step_hafnia_less_silica_eV": -1.855, "slab_gap_eV": 1.678, "highest_filled_state_shares": {"O": 0.95, "Si": 0.04, "Hf": 0.0, "V": 0.0, "Ta": 0.01}, "lowest_empty_state_shares": {"O": 0.26, "Si": 0.0, "Hf": 0.02, "V": 0.7, "Ta": 0.01}, "threshold_shift_V": 0.466, "largest_force_left_eV_per_angstrom": 0.113, "dopants": {"Ta": {"effective_coordination_number": 4.47, "oxygen_bond_angstrom": 1.9, "share_of_its_oxygens_on_Si": 0.18, "share_of_its_oxygens_on_Hf": 0.41}, "V": {"effective_coordination_number": 4.22, "oxygen_bond_angstrom": 1.74, "share_of_its_oxygens_on_Si": 0.17, "share_of_its_oxygens_on_Hf": 0.56}}, "Si_O_Si_bridges": 46, "oxygens_on_one_Si": 5, "O_O_bonds": 0}, "structure_from_the_learned_potentials": {"cell_angstrom": [10.5, 10.5, 30.0], "elements": "O O O Si O O Si Si O O O O O O Si O O Si Si O O O Si O O Si Si Si Si O O O Si Si O O O O O O O O O Si O Si O O O O O O Si Si Si O Si O Si O Si O O Si O Si Si O O O O O O O Hf O O O Hf O O O Hf O O O O Hf Hf Hf O Hf Hf Hf O Hf Hf O Hf O Hf Hf O O O Hf Hf O O O O O Hf O O O Hf O O O Hf Hf O Hf O Hf Hf O O O O O O O O O Hf O O O O O O O O O V V O O V O O O O Ta O O O O V O O Ta O O O O O Ta Ta O", "tags": "0010101110110011100001100000111101010111100011001100110001111111000011002121222112111212221121211121112122122111121222122221211111122211222212121111111111111111111111111111", "positions_angstrom": [[1.993, 1.491, 8.916], [4.124, 2.274, 7.519], [2.207, 8.663, 12.312], [9.264, 4.665, 5.995], [8.375, 0.167, 10.541], [5.684, 2.677, 5.488], [4.742, 10.066, 9.584], [4.182, 4.331, 12.305], [9.324, 4.848, 13.248], [8.797, 4.752, 7.55], [7.735, 8.499, 11.927], [1.178, 5.678, 9.589], [2.145, 7.383, 7.979], [10.11, 0.345, 8.672], [6.772, 5.22, 10.636], [10.203, 9.511, 12.131], [2.95, 3.654, 9.84], [0.971, 0.713, 7.909], [4.201, 2.12, 5.913], [4.209, 0.537, 5.551], [8.827, 8.846, 6.004], [3.951, 2.745, 12.126], [8.584, 0.757, 9.058], [0.707, 1.694, 6.626], [6.186, 9.282, 5.984], [2.077, 8.446, 6.747], [9.853, 7.606, 6.314], [4.667, 9.713, 6.372], [4.848, 1.466, 11.709], [5.068, 8.049, 12.101], [8.329, 4.758, 10.937], [6.604, 4.556, 9.164], [0.854, 7.152, 8.944], [9.442, 3.991, 11.865], [7.365, 2.613, 7.618], [5.597, 4.737, 11.606], [4.688, 10.034, 7.961], [3.6, 9.371, 10.471], [0.258, 7.103, 12.943], [0.603, 8.011, 10.286], [4.347, 0.172, 12.508], [10.065, 7.369, 7.941], [2.804, 2.816, 5.34], [7.881, 3.848, 8.536], [4.858, 1.146, 10.101], [7.692, 1.729, 13.03], [1.689, 9.894, 7.351], [1.978, 3.761, 7.617], [0.458, 3.924, 11.276], [6.679, 6.781, 10.406], [3.549, 8.567, 6.071], [7.71, 10.076, 8.008], [3.775, 9.128, 12.232], [1.822, 4.596, 10.598], [2.926, 2.761, 8.486], [8.186, 3.61, 5.322], [1.425, 3.113, 6.232], [6.11, 9.296, 10.01], [8.655, 9.824, 11.889], [8.18, 0.217, 13.148], [6.353, 8.176, 11.134], [8.897, 2.57, 12.385], [6.358, 1.885, 12.16], [0.736, 8.297, 11.89], [9.304, 6.249, 5.578], [7.235, 2.443, 5.996], [7.643, 9.903, 6.397], [7.726, 0.898, 5.706], [8.644, 2.484, 9.408], [2.827, 5.114, 11.799], [0.268, 4.088, 5.661], [0.856, 7.983, 5.763], [8.323, 4.898, 24.626], [9.414, 8.408, 20.983], [1.779, 3.146, 24.25], [7.969, 4.161, 16.587], [8.321, 1.399, 24.621], [0.308, 10.147, 22.864], [9.694, 8.396, 23.151], [4.223, 1.461, 21.021], [7.27, 2.089, 14.606], [0.306, 3.148, 22.862], [5.256, 8.612, 19.132], [7.7, 8.176, 16.998], [9.442, 5.053, 21.054], [3.031, 10.154, 22.666], [6.851, 8.294, 20.54], [1.78, 10.147, 24.252], [1.78, 6.645, 24.246], [7.031, 6.646, 24.254], [2.87, 3.943, 16.22], [2.955, 3.117, 20.589], [4.446, 8.398, 23.148], [2.73, 10.201, 20.548], [3.074, 8.398, 24.618], [7.94, 10.092, 20.55], [8.001, 6.608, 20.526], [9.226, 9.94, 18.921], [7.027, 3.146, 24.25], [6.592, 10.21, 18.974], [8.151, 3.116, 20.511], [7.357, 6.107, 16.664], [0.631, 1.397, 24.678], [4.351, 6.658, 19.154], [3.074, 4.896, 24.616], [9.694, 1.397, 23.15], [0.131, 1.284, 19.188], [5.883, 8.4, 24.678], [5.556, 3.145, 22.86], [4.405, 1.593, 15.144], [9.42, 1.273, 20.929], [9.019, 6.477, 15.342], [5.544, 1.463, 19.266], [3.032, 6.648, 22.662], [6.003, 9.87, 15.195], [5.558, 6.648, 22.864], [4.441, 1.396, 23.15], [0.633, 4.899, 24.676], [1.689, 8.4, 20.848], [8.282, 10.147, 22.667], [7.029, 10.147, 24.25], [9.692, 4.897, 23.151], [8.324, 8.397, 24.624], [5.484, 4.858, 19.268], [0.633, 8.394, 24.677], [2.89, 6.689, 20.533], [0.269, 8.3, 19.372], [6.709, 3.192, 19.077], [6.957, 6.272, 18.664], [1.665, 1.572, 20.556], [6.917, 4.899, 20.817], [8.28, 6.647, 22.668], [0.308, 6.646, 22.856], [5.882, 4.896, 24.675], [6.924, 1.413, 20.795], [10.149, 3.403, 19.619], [4.445, 4.896, 23.146], [5.88, 1.396, 24.677], [3.027, 3.142, 22.663], [3.073, 1.398, 24.626], [4.162, 4.878, 20.999], [8.278, 3.15, 22.666], [1.24, 2.238, 17.755], [5.56, 10.148, 22.858], [8.863, 1.974, 18.24], [6.346, 1.591, 17.016], [5.867, 1.066, 15.416], [0.162, 5.096, 19.565], [4.092, 10.327, 19.095], [5.999, 6.669, 15.231], [8.916, 9.349, 17.187], [4.167, 3.148, 19.006], [4.723, 8.586, 17.188], [3.434, 6.771, 15.728], [3.806, 8.854, 14.03], [0.998, 3.617, 16.523], [8.768, 0.241, 16.234], [4.425, 4.648, 13.878], [1.436, 6.642, 19.102], [1.629, 4.776, 20.556], [10.162, 6.005, 14.203], [1.258, 10.09, 19.079], [5.47, 4.949, 17.068], [4.199, 5.143, 15.677], [0.828, 5.085, 14.992], [4.152, 8.482, 20.942], [0.331, 4.81, 17.728], [10.045, 2.674, 15.686], [10.375, 8.55, 17.176], [8.34, 2.338, 16.513], [4.872, 8.249, 15.372], [9.523, 6.531, 19.157]]}, "structure_after_r2SCAN": {"cell_angstrom": [10.5, 10.5, 30.0], "elements": "O O O Si O O Si Si O O O O O O Si O O Si Si O O O Si O O Si Si Si Si O O O Si Si O O O O O O O O O Si O Si O O O O O O Si Si Si O Si O Si O Si O O Si O Si Si O O O O O O O Hf O O O Hf O O O Hf O O O O Hf Hf Hf O Hf Hf Hf O Hf Hf O Hf O Hf Hf O O O Hf Hf O O O O O Hf O O O Hf O O O Hf Hf O Hf O Hf Hf O O O O O O O O O Hf O O O O O O O O O V V O O V O O O O Ta O O O O V O O Ta O O O O O Ta Ta O", "tags": "0010101110110011100001100000111101010111100011001100110001111111000011002121222112111212221121211121112122122111121222122221211111122211222212121111111111111111111111111111", "positions_angstrom": [[1.993, 1.491, 8.916], [4.124, 2.274, 7.519], [2.222, 8.884, 12.3], [9.264, 4.665, 5.995], [8.331, 0.255, 10.526], [5.684, 2.677, 5.488], [4.77, 10.18, 9.566], [4.274, 4.505, 12.268], [9.366, 5.032, 13.218], [8.797, 4.752, 7.55], [7.731, 8.635, 11.983], [1.162, 5.697, 9.596], [2.145, 7.383, 7.979], [10.11, 0.345, 8.672], [6.848, 5.349, 10.587], [10.218, 9.675, 12.039], [2.957, 3.668, 9.835], [0.971, 0.713, 7.909], [4.201, 2.12, 5.913], [4.209, 0.537, 5.551], [8.827, 8.846, 6.004], [4.051, 2.915, 12.119], [8.585, 0.789, 9.032], [0.707, 1.694, 6.626], [6.186, 9.282, 5.984], [2.077, 8.446, 6.747], [9.853, 7.606, 6.314], [4.667, 9.713, 6.372], [4.923, 1.641, 11.636], [5.068, 8.202, 12.122], [8.406, 4.882, 10.886], [6.64, 4.635, 9.147], [0.854, 7.152, 8.944], [9.506, 4.142, 11.848], [7.365, 2.613, 7.618], [5.692, 4.865, 11.574], [4.688, 10.034, 7.961], [3.617, 9.515, 10.458], [0.3, 7.271, 12.795], [0.667, 8.104, 10.229], [4.421, 0.357, 12.434], [10.065, 7.369, 7.941], [2.804, 2.816, 5.34], [7.881, 3.848, 8.536], [4.892, 1.281, 10.034], [7.754, 1.902, 12.969], [1.689, 9.894, 7.351], [1.978, 3.761, 7.617], [0.537, 4.017, 11.332], [6.726, 6.916, 10.408], [3.549, 8.567, 6.071], [7.71, 10.076, 8.008], [3.799, 9.332, 12.199], [1.879, 4.651, 10.592], [2.926, 2.761, 8.486], [8.186, 3.61, 5.322], [1.425, 3.113, 6.232], [6.124, 9.417, 10.04], [8.652, 9.958, 11.88], [8.225, 0.386, 13.135], [6.367, 8.297, 11.158], [8.982, 2.718, 12.358], [6.446, 2.036, 12.063], [0.784, 8.496, 11.795], [9.304, 6.249, 5.578], [7.235, 2.443, 5.996], [7.643, 9.903, 6.397], [7.726, 0.898, 5.706], [8.664, 2.524, 9.394], [2.914, 5.249, 11.727], [0.268, 4.088, 5.661], [0.856, 7.983, 5.763], [8.543, 5.439, 24.507], [9.64, 8.931, 20.856], [1.999, 3.686, 24.131], [8.083, 4.588, 16.438], [8.541, 1.94, 24.502], [0.527, 10.688, 22.745], [9.914, 8.937, 23.032], [4.431, 1.981, 20.906], [7.351, 2.394, 14.513], [0.525, 3.689, 22.744], [5.454, 9.128, 19.035], [7.892, 8.627, 16.87], [9.693, 5.611, 20.928], [3.25, 10.694, 22.548], [7.069, 8.797, 20.432], [1.999, 10.687, 24.133], [2.0, 7.186, 24.126], [7.25, 7.187, 24.134], [3.048, 4.333, 16.154], [3.16, 3.642, 20.481], [4.666, 8.939, 23.029], [2.942, 10.74, 20.424], [3.294, 8.939, 24.499], [8.142, 10.602, 20.436], [8.221, 7.122, 20.405], [9.401, 10.416, 18.782], [7.246, 3.686, 24.131], [6.787, 10.71, 18.883], [8.362, 3.634, 20.392], [7.507, 6.552, 16.548], [0.851, 1.938, 24.559], [4.561, 7.171, 19.074], [3.294, 5.436, 24.497], [9.913, 1.937, 23.032], [0.321, 1.803, 19.074], [6.102, 8.941, 24.559], [5.775, 3.686, 22.741], [4.5, 1.95, 15.086], [9.629, 1.791, 20.815], [9.147, 6.854, 15.226], [5.756, 1.985, 19.147], [3.252, 7.189, 22.543], [6.1, 10.25, 15.116], [5.778, 7.189, 22.745], [4.661, 1.936, 23.031], [0.852, 5.44, 24.557], [1.916, 8.917, 20.7], [8.501, 10.688, 22.548], [7.249, 10.687, 24.131], [9.911, 5.438, 23.032], [8.544, 8.937, 24.505], [5.693, 5.368, 19.18], [0.853, 8.935, 24.558], [3.092, 7.192, 20.42], [0.483, 8.828, 19.24], [6.928, 3.717, 18.97], [7.164, 6.767, 18.552], [1.871, 2.104, 20.425], [7.142, 5.423, 20.724], [8.5, 7.187, 22.549], [0.528, 7.187, 22.737], [6.101, 5.437, 24.556], [7.142, 1.934, 20.67], [10.335, 3.925, 19.497], [4.664, 5.437, 23.027], [6.1, 1.937, 24.558], [3.247, 3.683, 22.544], [3.292, 1.939, 24.507], [4.38, 5.4, 20.898], [8.497, 3.691, 22.547], [1.413, 2.69, 17.627], [5.78, 10.688, 22.738], [9.034, 2.45, 18.118], [6.473, 2.043, 16.954], [5.96, 1.436, 15.386], [0.374, 5.63, 19.394], [4.292, 10.852, 18.968], [6.13, 7.094, 15.127], [9.098, 9.811, 17.057], [4.376, 3.672, 18.907], [4.834, 9.028, 17.107], [3.561, 7.12, 15.657], [3.823, 9.198, 14.012], [1.163, 4.045, 16.383], [8.889, 0.696, 16.108], [4.53, 4.922, 13.814], [1.622, 7.146, 18.99], [1.853, 5.281, 20.404], [10.221, 6.252, 14.078], [1.446, 10.615, 18.976], [5.643, 5.407, 17.0], [4.373, 5.515, 15.594], [0.979, 5.438, 14.839], [4.371, 9.024, 20.831], [0.561, 5.282, 17.587], [10.181, 3.102, 15.576], [10.582, 9.064, 17.034], [8.487, 2.772, 16.389], [4.949, 8.625, 15.306], [9.726, 7.037, 18.991]]}, "run_times": ["melt and quench of 2 cells with the learned potential PET-MAD, 64 runs (172 atoms): 1,992 to 7,139 s each on 4 vCPUs (AMD EPYC, Intel Xeon).", "r²SCAN relaxation, 128 runs (172 atoms): 123 to 1,000 s each on 16 vCPUs (AMD EPYC, Intel Xeon).", "HSE06 single point, 4 runs (172 atoms): 624 to 1,039 s each on 16 vCPUs (AMD EPYC, Intel Xeon)."]}